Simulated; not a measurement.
{"material": "amorphous SiO₂/largely crystalline HfO₂ with an oxide layer of 75% La and 25% Li", "family": "dipole layers between amorphous silica and largely crystalline hafnia", "design": {"dopant": "La", "codopant": "Li", "share": 25}, "added_cations_1e14_per_cm2": {"La": 5.44, "Li": 1.81}, "method": "Learned potentials made this structure. NEP89 quenched the two films, and PET-MAD relaxed them, and then, with every mass set to 25 u, melted the middle of the stack at 5000 K, held it at 3200 K for 4.5 ps, cooled it to 1400 K in 9 ps and then to 100 K, and relaxed it. r²SCAN at 500 eV (PAW, Γ point, dipole correction) then relaxed it for up to 12 steps, towards 0.12 eV/Å. Atoms tagged 0 stayed where the potentials put them, and those tagged 2 moved as one body. The undoped stacks' and crystalline oxides' values were calculated beforehand in the DFT code, with the same PAW files. A threshold shift is the vacuum step of a blank, which is the same stack with a layer of HfO₂, less this stack's.", "check_against_measurements": "This method missed its check: for six elements, differences between mean shifts were 0.32 V off, where 0.25 was allowed and predicting no change gives 0.44. That supports a large change's direction, and not its size. The other quantities are unchecked. No measured shift was compared for Li.", "limits": "There is no silicon channel, gate metal or fixed charge, and the layer was put at the interface by hand. The potentials have no explicit long-range electrostatics. PET-MAD's energies favour large dipoles more than r²SCAN's do, so it probably exaggerates differences between layers. The slab's free faces can set its gap. The melt's height is fixed by an assumed volume for each oxide, which the added thickness mostly repeats.", "note": "This is one small glass. Its step scatters from glass to glass by 0.6 to 1.2 V, depending on the layer, so only the mean of many is a prediction. A state's shares are as the DFT code divides it among the atoms, and another division would give other shares.", "zero_of_the_shifts": "The blank only adds HfO₂ to HfO₂, which should shift nothing, yet its vacuum step lies 0.26 ± 0.05 V from that of the stack with no layer, for an unknown cause. So the zero of these shifts is unsure by about that much, and those from the blank were mostly more negative than the measured ones.", "threshold_shift_of_all_cells_V": {"mean": -0.738, "standard_error": 0.068, "cells": 127, "mean_from_the_stack_with_no_layer": -0.471}, "r2SCAN": {"vacuum_step_hafnia_less_silica_eV": -0.586, "slab_gap_eV": 3.887, "highest_filled_state_shares": {"Si": 0.0, "O": 0.95, "Hf": 0.03, "La": 0.02, "Li": 0.0}, "lowest_empty_state_shares": {"Si": 0.01, "O": 0.41, "Hf": 0.14, "La": 0.42, "Li": 0.02}, "threshold_shift_V": -0.81, "largest_force_left_eV_per_angstrom": 0.876, "dopants": {"La": {"effective_coordination_number": 5.82, "oxygen_bond_angstrom": 2.461, "share_of_its_oxygens_on_Si": 0.38, "share_of_its_oxygens_on_Hf": 0.62}, "Li": {"effective_coordination_number": 3.0, "oxygen_bond_angstrom": 1.969, "share_of_its_oxygens_on_Si": 0.83, "share_of_its_oxygens_on_Hf": 0.17}}, "Si_O_Si_bridges": 44, "oxygens_on_one_Si": 8, "O_O_bonds": 0}, "structure_from_the_learned_potentials": {"cell_angstrom": [10.5, 10.5, 29.0], "elements": "Si O O Si O O O O O O O O O O Si O O O O Si O Si O Si O O O Si O O Si O Si Si O O O O O Si O O Si Si Si Si Si O O O O O O Si Si O O O Si Si Si Si O O O O O O Si Si O O O O Hf O O Hf Hf O O Hf O O O O O Hf Hf O O Hf Hf O O Hf O O O O O Hf O O O Hf Hf Hf O O Hf O O O Hf O O O O O O O O Hf O Hf Hf Hf Hf O O O O O O O O Hf Hf Hf Hf O O O La La La O O La O O La Li O O O O O Li La O", "tags": "100111110011010010000000101011011001100100010100000110010011110011111001221221222221111112221121211121212221121212221122112211212111221212221111111111111111111111", "positions_angstrom": [[5.875, 5.92, 9.86], [6.033, 1.217, 6.411], [3.886, 8.082, 8.727], [2.903, 4.234, 13.654], [0.952, 1.483, 11.969], [9.282, 7.352, 10.152], [9.962, 0.471, 10.127], [6.859, 4.788, 10.459], [4.447, 2.524, 8.138], [1.002, 2.716, 5.374], [2.919, 3.052, 12.526], [7.146, 2.129, 10.965], [8.086, 0.843, 8.097], [1.426, 7.661, 9.86], [3.244, 1.565, 8.667], [6.092, 9.52, 7.943], [0.425, 6.51, 12.048], [9.304, 9.105, 8.146], [6.905, 5.936, 6.14], [1.547, 9.244, 5.978], [5.449, 5.414, 8.39], [9.769, 4.477, 8.607], [0.288, 3.91, 7.507], [2.596, 6.413, 6.101], [7.772, 9.636, 15.015], [10.462, 9.365, 5.699], [7.835, 9.599, 10.185], [6.982, 0.121, 7.113], [3.009, 5.769, 13.002], [4.685, 6.112, 10.959], [2.14, 1.703, 5.989], [8.581, 3.656, 12.104], [4.193, 6.703, 12.392], [4.805, 9.402, 8.914], [7.857, 9.764, 6.045], [8.873, 3.379, 9.373], [3.514, 8.214, 12.187], [8.753, 5.523, 7.917], [1.642, 5.239, 5.503], [2.512, 1.718, 11.71], [5.622, 3.816, 6.238], [9.032, 7.354, 6.082], [8.516, 5.862, 6.353], [7.851, 2.14, 12.466], [4.952, 2.414, 6.587], [10.266, 0.37, 11.773], [9.152, 8.893, 6.511], [4.192, 6.049, 6.082], [2.104, 0.169, 5.437], [2.278, 7.878, 5.396], [9.487, 4.816, 5.492], [3.391, 0.414, 12.17], [0.126, 9.467, 12.373], [5.515, 5.344, 6.754], [2.284, 7.912, 8.478], [5.051, 9.585, 10.512], [2.138, 6.531, 7.656], [2.01, 1.713, 7.625], [8.851, 10.321, 9.149], [7.901, 8.039, 10.582], [0.21, 6.679, 10.47], [7.849, 3.557, 10.59], [3.814, 0.082, 8.505], [1.738, 9.137, 7.582], [0.175, 5.239, 9.72], [8.983, 1.011, 12.633], [6.686, 7.307, 9.773], [5.516, 9.643, 13.125], [4.394, 9.642, 11.998], [0.465, 4.179, 5.917], [3.65, 2.209, 5.64], [5.33, 6.816, 13.55], [7.466, 9.918, 23.559], [2.219, 2.907, 23.577], [7.878, 8.228, 19.46], [2.219, 9.912, 23.564], [4.662, 6.404, 23.626], [2.251, 8.232, 19.598], [6.091, 2.907, 22.085], [9.906, 2.911, 23.623], [7.466, 2.914, 23.553], [0.846, 9.912, 22.093], [9.908, 6.414, 23.616], [8.92, 2.708, 19.876], [6.321, 9.88, 19.903], [9.184, 1.388, 17.777], [1.142, 3.001, 19.793], [2.296, 4.715, 19.457], [8.011, 4.548, 19.471], [2.218, 6.414, 23.575], [4.662, 2.902, 23.62], [0.848, 2.914, 22.102], [10.322, 6.453, 18.09], [4.004, 1.106, 17.463], [10.231, 4.662, 21.807], [7.656, 1.119, 19.472], [2.255, 8.16, 21.613], [7.919, 6.697, 14.672], [6.546, 0.851, 17.758], [4.672, 6.187, 16.502], [7.503, 8.162, 21.608], [6.86, 8.275, 13.839], [10.229, 8.163, 21.801], [0.166, 6.627, 15.816], [2.258, 4.664, 21.62], [8.761, 8.162, 23.19], [3.51, 1.155, 23.198], [5.231, 6.118, 18.446], [3.516, 6.586, 19.385], [7.504, 4.67, 21.604], [5.218, 2.637, 17.94], [4.662, 9.904, 23.623], [6.621, 4.667, 17.932], [9.908, 9.912, 23.616], [8.758, 1.162, 23.187], [7.502, 1.163, 21.601], [6.851, 2.226, 13.683], [8.892, 6.425, 19.651], [10.23, 1.165, 21.803], [4.975, 1.155, 21.802], [1.024, 9.923, 19.956], [1.569, 5.214, 17.643], [4.98, 4.658, 21.81], [3.51, 8.154, 23.199], [6.26, 2.743, 19.765], [5.275, 9.742, 18.016], [8.758, 4.662, 23.19], [2.457, 10.162, 17.108], [6.092, 9.908, 22.09], [9.188, 3.466, 15.195], [5.968, 2.823, 16.126], [9.144, 8.097, 17.768], [2.254, 1.167, 21.613], [4.978, 8.156, 21.808], [6.294, 7.978, 18.077], [7.468, 6.413, 23.569], [1.55, 9.54, 15.488], [0.849, 6.413, 22.098], [6.097, 6.408, 22.096], [3.514, 4.655, 23.203], [0.1, 1.175, 19.296], [8.916, 10.078, 19.689], [1.012, 6.43, 19.896], [9.435, 4.67, 17.932], [6.246, 5.033, 15.291], [2.649, 7.04, 15.873], [9.856, 8.772, 15.65], [4.252, 4.027, 14.487], [1.221, 1.171, 17.629], [0.419, 3.338, 16.622], [4.1, 9.037, 16.496], [3.571, 9.556, 19.013], [7.859, 1.475, 15.745], [1.452, 8.28, 12.076], [4.021, 4.137, 18.607], [2.818, 1.974, 10.147], [7.738, 7.905, 12.167], [1.534, 4.295, 14.529], [1.523, 8.198, 17.72], [5.092, 2.351, 14.373], [9.829, 5.335, 13.81], [6.424, 6.325, 20.036]]}, "structure_after_r2SCAN": {"cell_angstrom": [10.5, 10.5, 29.0], "elements": "Si O O Si O O O O O O O O O O Si O O O O Si O Si O Si O O O Si O O Si O Si Si O O O O O Si O O Si Si Si Si Si O O O O O O Si Si O O O Si Si Si Si O O O O O O Si Si O O O O Hf O O Hf Hf O O Hf O O O O O Hf Hf O O Hf Hf O O Hf O O O O O Hf O O O Hf Hf Hf O O Hf O O O Hf O O O O O O O O Hf O Hf Hf Hf Hf O O O O O O O O Hf Hf Hf Hf O O O La La La O O La O O La Li O O O O O Li La O", "tags": "100111110011010010000000101011011001100100010100000110010011110011111001221221222221111112221121211121212221121212221122112211212111221212221111111111111111111111", "positions_angstrom": [[5.99, 5.866, 9.813], [6.033, 1.217, 6.411], [3.886, 8.082, 8.727], [3.013, 3.821, 13.469], [0.931, 1.396, 12.02], [9.282, 7.446, 10.337], [9.981, 0.314, 10.197], [7.024, 4.746, 10.33], [4.447, 2.524, 8.138], [1.002, 2.716, 5.374], [3.33, 2.46, 12.596], [7.152, 2.025, 10.754], [8.086, 0.843, 8.097], [1.397, 7.686, 9.837], [3.244, 1.565, 8.667], [6.092, 9.52, 7.943], [0.521, 6.534, 12.083], [9.304, 9.105, 8.146], [6.905, 5.936, 6.14], [1.547, 9.244, 5.978], [5.449, 5.414, 8.39], [9.769, 4.477, 8.607], [0.288, 3.91, 7.507], [2.596, 6.413, 6.101], [7.928, 9.256, 14.996], [10.462, 9.365, 5.699], [7.788, 9.604, 10.196], [6.982, 0.121, 7.113], [3.051, 5.293, 12.688], [4.789, 5.865, 10.869], [2.14, 1.703, 5.989], [8.605, 3.488, 11.944], [4.202, 6.379, 12.266], [4.805, 9.402, 8.914], [7.857, 9.764, 6.045], [8.953, 3.26, 9.254], [3.549, 7.875, 12.026], [8.753, 5.523, 7.917], [1.642, 5.239, 5.503], [2.506, 1.382, 11.665], [5.622, 3.816, 6.238], [9.032, 7.354, 6.082], [8.516, 5.862, 6.353], [7.784, 2.033, 12.28], [4.952, 2.414, 6.587], [10.236, 0.264, 11.846], [9.152, 8.893, 6.511], [4.192, 6.049, 6.082], [2.104, 0.169, 5.437], [2.278, 7.878, 5.396], [9.487, 4.816, 5.492], [3.118, -0.096, 11.959], [0.07, 9.434, 12.647], [5.515, 5.344, 6.754], [2.284, 7.912, 8.478], [5.097, 9.491, 10.505], [2.138, 6.531, 7.656], [2.01, 1.713, 7.625], [8.829, 10.289, 9.166], [7.833, 8.061, 10.68], [0.216, 6.737, 10.524], [7.897, 3.442, 10.429], [3.814, 0.082, 8.505], [1.738, 9.137, 7.582], [0.078, 5.277, 9.773], [8.889, 0.902, 12.604], [6.739, 7.273, 9.748], [5.384, 9.463, 13.156], [4.368, 9.337, 11.946], [0.465, 4.179, 5.917], [3.65, 2.209, 5.64], [5.209, 6.485, 13.521], [8.057, 9.391, 23.135], [2.809, 2.38, 23.152], [8.481, 7.816, 19.041], [2.809, 9.385, 23.14], [5.252, 5.877, 23.201], [2.861, 7.635, 19.169], [6.681, 2.38, 21.66], [10.496, 2.384, 23.198], [8.056, 2.388, 23.128], [1.436, 9.386, 21.668], [10.498, 5.887, 23.192], [9.42, 2.325, 19.424], [6.962, 9.386, 19.46], [9.732, 1.012, 17.253], [1.697, 2.393, 19.234], [2.766, 4.183, 19.024], [8.516, 4.15, 19.05], [2.809, 5.887, 23.15], [5.252, 2.375, 23.196], [1.438, 2.386, 21.677], [10.841, 6.058, 17.644], [4.471, 0.482, 17.17], [10.822, 4.135, 21.383], [8.25, 0.739, 19.07], [2.845, 7.633, 21.188], [7.973, 6.395, 14.419], [7.072, 0.463, 17.405], [5.131, 5.851, 16.268], [8.093, 7.634, 21.183], [6.665, 8.027, 14.024], [10.82, 7.636, 21.377], [0.454, 6.213, 15.444], [2.848, 4.138, 21.195], [9.351, 7.635, 22.765], [4.101, 0.628, 22.773], [5.739, 5.602, 18.138], [4.054, 5.959, 19.161], [8.095, 4.143, 21.179], [5.591, 2.045, 17.683], [5.252, 9.378, 23.199], [7.102, 4.19, 17.542], [10.498, 9.385, 23.191], [9.348, 0.635, 22.762], [8.092, 0.636, 21.177], [6.745, 2.206, 13.442], [9.453, 6.024, 19.209], [10.82, 0.638, 21.378], [5.565, 0.628, 21.377], [1.681, 9.352, 19.517], [2.036, 4.68, 17.185], [5.57, 4.131, 21.386], [4.101, 7.627, 22.774], [6.753, 2.234, 19.432], [5.969, 9.222, 17.5], [9.348, 4.135, 22.765], [3.098, 9.414, 16.535], [6.682, 9.381, 21.666], [9.314, 3.116, 14.892], [6.148, 2.365, 15.854], [9.745, 7.769, 17.362], [2.845, 0.64, 21.189], [5.569, 7.629, 21.383], [6.923, 7.451, 17.693], [8.058, 5.886, 23.144], [2.186, 8.673, 14.922], [1.439, 5.886, 21.674], [6.687, 5.881, 21.671], [4.104, 4.128, 22.779], [0.733, 0.503, 18.769], [9.57, 9.705, 19.237], [1.544, 5.922, 19.459], [9.904, 4.286, 17.504], [6.557, 4.566, 15.009], [3.056, 6.261, 15.391], [10.224, 8.381, 15.13], [4.201, 3.87, 14.566], [1.708, 0.291, 17.037], [0.669, 2.804, 16.31], [4.995, 8.65, 15.803], [4.245, 8.746, 18.353], [8.088, 1.126, 15.333], [1.544, 8.281, 12.408], [4.497, 3.627, 18.245], [2.751, 1.875, 10.149], [7.466, 7.923, 12.217], [1.556, 3.822, 14.171], [2.138, 7.573, 17.275], [5.054, 2.085, 14.266], [9.956, 5.0, 13.622], [7.016, 5.796, 19.646]]}, "run_times": ["melt and quench of 2 cells with the learned potential PET-MAD, 64 runs (162 atoms): 2,010 to 5,324 s each on 4 vCPUs (AMD EPYC, Intel Xeon).", "r²SCAN relaxation, 127 runs (162 atoms): 122 to 1,111 s each on 16 vCPUs (AMD EPYC, Intel Xeon).", "HSE06 single point, 4 runs (162 atoms): 418 to 564 s each on 16 vCPUs (AMD EPYC)."]}